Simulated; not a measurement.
{"formula": "BaTi2O5", "space_group": "C2/m", "property": "Seebeck coefficient against doping and temperature", "of": {"carriers": "electrons"}, "method": {"name": "Boltzmann equation at a constant relaxation time, on HSE06's bands with spin–orbit coupling, as our own script fitted them to its levels and r²SCAN's", "program": "The DFT code and BoltzTraP2 26.3.1", "known_error": "In our only tests with gaps over 1 eV in r²SCAN, on three oxides and TiCoSb, whose gaps reach 2.2 eV, it fell short of all 14 measured coefficients, typically by a third. Our checks add no k-points between the lines that a note describes, so a value can occasionally be off by several times what they show, above all where many bands cross near an edge, as in a supercell."}, "notes": ["Each mass is that of one parabolic band with as many electrons and the same conductivity or Seebeck coefficient.", "The values without an axis are for grains of all orientations side by side. In so low a symmetry the axes are the conductivity's principal ones, which are found anew at each doping and temperature.", "While one sign of carrier conducts, the coefficient depends on how the relaxation time changes with energy, and not on its length. The second set of values has scattering in proportion to the density of states, which in doped crystals missed measurements by more, nearly always falling short, and sometimes had the wrong sign.", "The highest power factor is sought among the dopings of 10¹⁷ to 10²¹ per cm³ that give the coefficient the carriers' own sign, and leave the Fermi level within 0.5 eV of the gap.", "Doping only moves the Fermi level in the static crystal's bands, which is crude at 10²¹ per cm³. Phonon drag and polarons are left out, and whether the crystal can be so doped or so heated isn't calculated.", "The remaining notes are on the crystal's structure and ground state.", "A measured crystal that otherwise matches it is reported with a distortion to a lower symmetry, which the calculated one lacks.", "A real form can lie above another if it is made at high pressure or temperature. DFT can also misrank two forms, as r²SCAN puts rutile above anatase, and hcp Co above bcc.", "The gap in r²SCAN is typically 20 to 30% too narrow, by our tests."], "caution": "The crystal's structure or ground state is in some doubt; see the notes after the results.", "structure": {"cell": {"a": 16.938, "b": 3.885, "c": 9.525, "beta": 103.04}, "sites": [["Ba", "2a", 0, 0, 0], ["Ba", "4i", 0.1311, 0, 0.4843], ["Ti", "4i", 0.2945, 0, 0.1267], ["Ti", "4i", 0.3331, 0, 0.8031], ["Ti", "4i", 0.4617, 0, 0.2907], ["O", "2d", 0, 0.5, 0.5], ["O", "4i", 0.0344, 0, 0.7085], ["O", "4i", 0.1756, 0, 0.1619], ["O", "4i", 0.2353, 0, 0.8996], ["O", "4i", 0.2887, 0, 0.6221], ["O", "4i", 0.3479, 0, 0.3133], ["O", "4i", 0.3923, 0, 0.0747], ["O", "4i", 0.4417, 0, 0.7882]], "relaxed_in": "r²SCAN", "starting_structure": "a calculated one from the Materials Project"}, "values": {"net_doping_per_cm3": [1e+18, 1e+19, 1e+20, 1e+21], "seebeck_coefficient_microvolt_per_K": {"300 K": [-492, -297, -125, -32], "600 K": [-587, -390, -202, -63], "900 K": [-642, -445, -252, -93]}, "seebeck_coefficient_with_scattering_by_density_of_states_microvolt_per_K": {"300 K": [-442, -248, -84, -14], "600 K": [-529, -332, -147, -28], "900 K": [-581, -384, -192, -45]}, "seebeck_coefficient_by_axis_microvolt_per_K": {"best conducting": {"300 K": [-494, -299, -128, -39], "600 K": [-595, -398, -211, -74], "900 K": [-655, -457, -265, -103]}, "second": {"300 K": [-491, -295, -122, -15], "600 K": [-578, -380, -191, -41], "900 K": [-626, -428, -234, -69]}, "third": {"300 K": [-487, -291, -116, -9], "600 K": [-568, -370, -178, -29], "900 K": [-612, -414, -219, -57]}}, "conductivity_over_relaxation_time_1e18_per_ohm_m_s": {"300 K": [0.032, 0.32, 3.0, 22], "600 K": [0.029, 0.29, 2.8, 22], "900 K": [0.027, 0.27, 2.6, 20]}, "conductivity_over_relaxation_time_by_axis_1e18_per_ohm_m_s": {"best conducting": {"300 K": [0.055, 0.55, 5.3, 48], "600 K": [0.053, 0.53, 5.2, 46], "900 K": [0.05, 0.5, 5.0, 44]}, "second": {"300 K": [0.027, 0.27, 2.5, 15], "600 K": [0.024, 0.24, 2.3, 14], "900 K": [0.02, 0.2, 1.9, 13]}, "third": {"300 K": [0.014, 0.13, 1.2, 5.1], "600 K": [0.011, 0.11, 1.1, 5.0], "900 K": [0.0092, 0.092, 0.85, 4.6]}}, "fermi_level_above_the_conduction_band_bottom_eV": {"300 K": [-0.08, -0.02, 0.07, 0.3], "600 K": [-0.22, -0.1, 0.04, 0.29], "900 K": [-0.39, -0.21, -0.02, 0.27]}, "conductivity_mass_in_electron_masses": {"300 K": [0.88, 0.89, 0.93, 1.3], "600 K": [0.96, 0.96, 0.99, 1.3], "900 K": [1.1, 1.1, 1.1, 1.4]}, "seebeck_mass_in_electron_masses": {"300 K": [0.99, 0.99, 1.0, 1.1], "600 K": [1.0, 1.0, 1.0, 1.1], "900 K": [1.1, 1.1, 1.1, 1.1]}, "highest_power_factor_over_relaxation_time_1e10_W_per_m_K2_s": {"300 K": 4.7, "600 K": 13, "900 K": 21}, "doping_at_that_power_factor_per_cm3": {"300 K": 9e+19, "600 K": 2e+20, "900 K": 4e+20}, "seebeck_coefficient_at_that_power_factor_microvolt_per_K": {"300 K": -130, "600 K": -142, "900 K": -154}, "gap_of_these_bands_eV": 3.38}, "ground_state": {"method": "r²SCAN", "program": "dft", "energy_above_hull_meV_per_atom": 8, "magnetic_order": "none"}, "notes_on_the_results": {"notes": ["The bands are r²SCAN's, corrected by a fit to HSE06's own levels at 36 k-points. Near the edges the fit misses a point that is left out of it by about 3 meV, on average.", "The bands have a gap of 3.38 eV.", "Within 0.3 eV of their bottom, the conduction bands have minima at the zone-boundary point k = (1, 0, −0.5) (one valley). Here k is in the reciprocal axes of the conventional cell. Valleys with a barrier of under 15 meV between them count as one. Where two bands cross, the interpolation can make the crossing look like a valley.", "The sums count the calculated bands' states within 1.2 eV of the band edges, with BoltzTraP2's limit on the Fermi function's argument (fd._FD_XMAX) set to 60. For the second set, our script finds the mean squared velocity at each energy in bins of 0.005 meV, on up to eight randomly shifted k-meshes.", "BoltzTraP2 interpolated the bands from 279 k-points that symmetry leaves distinct, and misses further points near the edges by about 1 meV. The crystal's lattice planes lie up to 9.3 Å apart, so each k-point near a band edge was put on a line of 12 across the zone, at right angles to those planes. As a check, the sums were repeated with lines of half as many, and with a Fourier series that is smoother from one line to the next, each time with other random shifts. That changes the given tables of Seebeck coefficients and conductivities by 3% or less, with a coefficient's size taken as at least 86 μV/K and at most 500.", "The remaining notes are on the crystal's structure and ground state.", "Another structure of this formula, one from the Materials Project in space group Pnma, lies 6 meV per atom below the crystal."]}, "run_times": {"this_property": ["r²SCAN+SOC single point with band energies, 7 runs (24 atoms, 36 k-points): from 18 s (bands at 6 k-points) to 3.3 min (bands at 60 k-points) on 16 vCPUs, summing to 8.2 min.", "Gaussian-process model of a hybrid's correction to the bands, 3 runs: 1 to 2 s each on 4 vCPUs (Intel Xeon), summing to 4 s.", "HSE06+SOC single point with band energies, 4 runs (24 atoms, 15 k-points, light settings): from 1.8 min (bands at 6 k-points) to 2.0 min (bands at 9 k-points) on 32 vCPUs (AMD EPYC), summing to 7.5 min.", "BoltzTraP2, band interpolation and Boltzmann transport, 3 runs (24 atoms, 15 bands): from 19 s (144 irreducible k-points) to 24 s (279 irreducible k-points) on 4 vCPUs (AMD EPYC), summing to 65 s.", "BoltzTraP2, band interpolation and search for valleys (24 atoms, 15 bands, 104 irreducible k-points): 3 s on 4 vCPUs (AMD EPYC).", "Together these used 6.3 vCPU-hours."]}}